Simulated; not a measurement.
{"formula": "Mg2ScUO6", "space_group": "R3", "property": "Bader charges", "method": {"name": "r²SCAN+U (U = 1 eV on uranium), with Bader's analysis of the density", "program": "our DFT code", "known_error": "In our tests on over 100 crystals, our DFT code's and VASP's mean charges of an element differed by 0.01 e in the median, and by about 0.3 e at most, in perchlorates, where our DFT code's match a calculation with all the electrons."}, "notes": ["A Bader charge is not an oxidation state: in a salt it's usually smaller, and in an alloy it also counts how the atoms share the space.", "Our own script averages the atoms' charges, and gives any maximum of the density on a bond between two like atoms of a non-metal or metalloid to those atoms.", "The values leave out spin–orbit coupling.", "The remaining notes are on the crystal's structure and ground state.", "The ground state's moments on uranium are the spins alone, without the orbital moments that spin–orbit coupling brings. The real moments on uranium, and their order, may be quite different, or they may vanish.", "In our tests on UO₂, CeO₂ and CeF₃, the gap in r²SCAN+U was about 1 to 3 eV too narrow (against the measured gaps in Chen and Kaltsoyannis, J. Phys. Chem. C 126, 11426, 2022; Lukens et al., Chemical Science, 2023; and Itoh et al., Journal of Luminescence, 2009).", "With spin–orbit coupling a gap in r²SCAN+U is usually too narrow, so it needn't be nearer the real one than the gap without.", "r²SCAN+U can choose the wrong magnetic order, or give one to a crystal that really has none."], "caution": "The crystal's structure or ground state is in some doubt; see the notes after the results.", "values": {"mean_charges_e": {"Mg": 1.75, "Sc": 2.12, "U": 2.81, "O": -1.41}, "mean_basin_volumes_Å3": {"Mg": 4.8, "Sc": 8.6, "U": 15.3, "O": 14.2}}, "structure": {"cell": {"a": 5.358, "c": 14.339}, "sites": [["Mg", "3a", 0, 0, 0], ["Mg", "3a", 0, 0, 0.498], ["Sc", "3a", 0, 0, 0.2084], ["U", "3a", 0, 0, 0.7078], ["O", "9b", 0.0102, 0.3026, 0.1065], ["O", "9b", 0.0296, 0.6648, 0.2729]], "relaxed_in": "r²SCAN+U (U = 1 eV on uranium)", "starting_structure": "a calculated one from the Alexandria database"}, "ground_state": {"method": "r²SCAN+U", "program": "our DFT code", "energy_above_hull_meV_per_atom": 37, "magnetic_order": "ferromagnetic", "kind_of_order_is_decided_in_this_method": false}, "notes_on_the_results": {"notes": ["The remaining notes are on the crystal's structure and ground state.", "The magnetic order is undecided, since the lowest states are too close to rank with confidence.", "The gap depends on the order: in r²SCAN+U and on the same k-points, another state, with opposed spins and no net moment, has a gap that is 0.09 eV wider."]}, "run_times": {"this_property": ["Our DFT code, r²SCAN+U single point with Bader charges (10 atoms, 392 k-points, spin-polarised): 25 s on 16 vCPUs (Intel Xeon)."]}}